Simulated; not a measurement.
{"material": "amorphous C₄₂H₂₉Si₂₉ at 2.321 g/cm³", "nominal_atomic_percent": {"C": 42.0, "H": 29.0, "Si": 29.0}, "how_its_cells_were_made": "Learned potentials (NEPs) cooled 6 melts of about 124 atoms (starting temperature 3400 to 4000 K) at 7.4 to 31 K/ps, at the stated density. Of several coolings of each, the amorphous one of lowest energy was annealed by the learned potential PET-MAD. The amorphous ones were 6 from the NEP fitted to PBEsol. VASP, in r²SCAN+rVV10 without spin, then relaxed each glass's atoms at 0 K. Springs hindered gas molecules from forming while it was hot. The density is an input. So fast a quench leaves far more dangling bonds than a real film has, and the composition may really crystallise or unmix.", "cell": "Number 3 of 6. One cell's values scatter about the glass's.", "atoms_in_the_cell": {"C": 52, "H": 36, "Si": 36}, "structure": {"method": "A learned potential's quench, last relaxed in r²SCAN+rVV10 by our DFT code.", "cubic_cell_side_angstrom": 10.615, "positions_angstrom": {"C": [[8.37, 3.89, 7.14], [9.76, 10.02, 0.47], [6.53, 7.35, 4.61], [7.53, 5.43, 0.81], [0.02, 4.48, 5.2], [8.98, 10.2, 1.84], [0.07, 1.65, 4.64], [3.4, 3.54, 10.47], [1.93, 4.3, 10.41], [6.44, 1.12, 6.98], [1.89, 0.78, 9.88], [7.61, 8.4, 0.13], [9.43, 1.22, 8.68], [3.89, 7.22, 5.3], [5.16, 7.17, 9.61], [7.91, 4.85, 4.0], [6.41, 8.5, 7.23], [9.56, 9.56, 5.0], [10.14, 6.78, 0.16], [1.1, 5.56, 5.1], [10.26, 4.72, 2.18], [5.62, 5.5, 7.05], [4.96, 0.89, 9.68], [9.32, 2.08, 3.93], [5.83, 9.22, 2.37], [0.68, 2.9, 7.76], [0.02, 1.99, 1.36], [1.11, 9.11, 2.88], [9.13, 6.91, 5.97], [3.96, 10.13, 5.87], [7.41, 2.1, 1.09], [7.04, 9.71, 10.04], [1.38, 9.07, 4.39], [2.56, 2.97, 5.28], [9.48, 8.84, 8.47], [2.85, 5.17, 7.65], [4.44, 10.27, 8.73], [0.15, 5.61, 7.98], [3.72, 2.19, 7.78], [1.68, 8.48, 9.65], [1.27, 0.01, 7.18], [2.3, 5.67, 0.44], [1.68, 10.35, 2.19], [8.81, 7.53, 2.81], [5.57, 0.08, 2.06], [6.13, 3.66, 9.28], [1.42, 7.99, 6.73], [5.13, 4.39, 6.08], [9.35, 3.95, 9.97], [1.66, 7.85, 2.16], [4.72, 4.35, 9.88], [7.93, 6.31, 8.7]], "H": [[6.05, 0.68, 2.84], [4.03, 0.03, 4.9], [3.4, 6.27, 5.47], [3.7, 9.59, 0.48], [2.72, 10.12, 1.94], [6.31, 1.66, 6.03], [8.07, 3.22, 6.33], [2.76, 7.9, 2.24], [7.27, 4.79, 3.1], [5.07, 4.89, 0.15], [4.94, 4.78, 5.07], [2.6, 3.49, 4.32], [7.52, 0.97, 7.14], [0.56, 5.22, 2.51], [4.55, 7.32, 10.51], [3.29, 5.95, 0.09], [5.24, 8.58, 1.71], [6.7, 2.43, 1.87], [8.54, 9.78, 5.33], [3.6, 3.4, 0.93], [2.97, 1.97, 5.12], [8.47, 1.89, 4.59], [1.39, 6.97, 2.75], [5.96, 7.05, 3.74], [0.87, 1.86, 3.92], [1.99, 5.24, 4.55], [0.64, 2.18, 2.24], [6.65, 8.43, 4.59], [0.74, 6.4, 4.48], [4.14, 7.22, 4.24], [1.75, 0.55, 2.9], [2.47, 5.48, 1.51], [5.9, 3.62, 5.93], [7.34, 4.44, 4.83], [4.5, 0.31, 2.11], [5.49, 9.0, 3.37]], "Si": [[8.74, 10.37, 9.35], [1.43, 4.39, 8.58], [9.59, 5.74, 9.35], [6.27, 0.58, 0.39], [0.78, 2.93, 5.85], [7.03, 4.84, 8.0], [8.98, 1.45, 2.1], [1.3, 7.27, 0.37], [9.53, 3.98, 3.76], [9.44, 8.35, 10.3], [5.54, 10.1, 6.85], [2.75, 8.63, 5.55], [9.14, 6.11, 1.58], [9.47, 2.98, 8.36], [1.52, 6.21, 6.89], [8.25, 7.75, 7.5], [5.55, 2.08, 8.37], [5.59, 7.13, 6.16], [6.95, 6.73, 10.24], [9.84, 9.11, 3.12], [4.43, 5.7, 8.56], [0.12, 3.68, 0.64], [3.16, 0.46, 7.26], [0.76, 8.93, 8.12], [2.9, 9.77, 9.86], [0.66, 1.18, 8.43], [7.57, 3.7, 0.06], [3.52, 3.67, 6.69], [10.57, 8.09, 5.52], [0.74, 0.43, 0.7], [5.72, 8.84, 8.97], [7.64, 8.79, 1.92], [8.17, 6.67, 4.37], [9.61, 5.19, 6.57], [0.45, 10.56, 5.35], [3.34, 1.91, 9.65]]}}, "density": {"method": "It's an input.", "g_per_cm3": 2.32}, "pressure": {"method": "The static pressure at that density, in r²SCAN+rVV10 by our DFT code.", "known_error": "It was within 1.5 GPa of VASP's in 19 films. It depends on the quench, and isn't a prediction of a deposited film's stress.", "gpa": 0.8}, "thermal_conductivity": {"method": "Calculated by the harmonic theory of Allen and Feldman, in r²SCAN+rVV10 without spin, by our plane-wave PAW DFT code. That relaxed the cell's atoms again at its volume, to 0.003 eV/Å, and found its force constants by perturbation theory, at 500 eV and the k-point (¼, ¼, ¼). They were interpolated to 4×4×4 wavevectors. The long-ranged forces of the Born charges are left out in this cell, where the filled and empty levels at that k-point, which may be a defect's, lie within 0.5 eV, and the levels there are smeared by 0.05 eV. A mode's diffusivity sums its couplings to the others by the heat flux, and we gave that sum's delta function a Gaussian's standard deviation of 1.9 meV, which is four spacings of the lower half of the modes. The modes have Bose–Einstein statistics, and the structure is frozen at every temperature. Anharmonicity, the long free paths of sound waves, any electrons' heat and a film's interfaces are left out.", "known_error": "It failed its check, and can read far too low. For 17 films of silicon nitride, silicon and carbon at room temperature, it gave a median 0.7 of the measured value, and 0.4 to 1.0 for eight in ten. It told them apart no better than one constant does. Hydrogenated silicon came out at a third of the measured value, and a bulk diamond-like carbon at under a tenth. Three carbon films read 0.8 to 1.5 at room temperature, and 0.4 to 0.9 at 100 K.", "cautions": ["Some of these results are doubtful; see the notes after them."], "at_300_k_w_per_m_k": 0.955, "along_x_y_and_z_at_300_k_w_per_m_k": [0.885, 1.23, 0.75], "by_temperature_w_per_m_k": {"100 K": 0.39, "150 K": 0.607, "200 K": 0.764, "250 K": 0.876, "300 K": 0.955, "400 K": 1.06, "500 K": 1.11, "600 K": 1.15}, "notes_on_the_results": {"cautions": ["In this cell, halving or doubling the Gaussian changes the value at 100 K by 22%."]}}, "run_times": ["r²SCAN+rVV10 relaxation, perturbation theory and Allen–Feldman sums in our DFT code (124 atoms): 645 s on 16 vCPUs (AMD EPYC)."]}